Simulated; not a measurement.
{"step": "CH3OH* → CH2OH* + H*", "covered_by": "I*, 7 in the cell, or 6.3 a nm²", "face": "Mo(321)", "about": "Part of a network of reactions for the thermal atomic layer deposition of Mo on itself. The slab was cut from the crystal at rev-vdW-DF2's lattice (a = 3.149 Å), and is 8.2 Å thick, with its lowest 45% of atoms held. It has narrow (110) terraces, between close-packed steps. In rev-vdW-DF2's tests of this slab with Cl, CO and an adatom, a finer k-mesh than the energies' moved an energy of adsorption by up to 0.02 eV (0.9%), a wider cell (where the site was the same) by 0.010 eV (0.5%), and more held layers by 0.007 eV (0.4%), where the percentages are of those energies' mean size.", "method": "Plane-wave PAW DFT in our DFT code. rev-vdW-DF2 made the structures and vibrations, from starts that learned potentials proposed, and r²SCAN+rVV10, optB88-vdW and RPBE are single points on those structures. optB88-vdW is close kin to rev-vdW-DF2, so their agreement shows little. RPBE has no dispersion, so it binds large fragments too weakly, to the slab and to each other. A star marks what is adsorbed. Energies are electronic, with no zero-point energy unless they say so. PET-MAD ran with D3 dispersion. The slab is Mo66, with its lowest 30 atoms held, in a cell of 1.11 nm² by 25 Å, with a dipole correction. Its k-mesh is 2×2 shifted for structures and 3×3 for energies, which are extrapolated from a Gaussian smearing of 0.2 eV. Each energy had a search for lower electronic states. rev-vdW-DF2's also tested for a magnet, and the other methods have spin only where it found one. In a bond or a structure the slab's atoms are marked (s) and the layer's (l), and z is from the slab's highest atom under the layer alone. Atoms count as bonded within 1.22 times the sum of their covalent radii plus 0.1 Å, and hollows of different stacking aren't told apart. Wavenumbers are with the slab held still, so by the reduced mass the stretch of a bond to one of its atoms is too low, by up to about half where that atom is much the lighter. The layer is held still too, so the stretch of a heavy atom's bond to one of its light atoms can be several times too low. The layer's copies are spectators, and whatever the equation names is added to them. Every structure has that same count, which stay whole on the slab but are arranged anew, and its energy is taken against the layer alone, as its own search arranged it, which needn't be the lowest way. What is added can squeeze the spectators into the rest of a small cell, which can cost more than on a wide face at this coverage. Only a metal atom that is added, bare or in a complex, may bond to spectators, and not if one of its ligands is their like. Any other bond to one counts as another species, and so as another step. Whether such a layer would form, or last at a process's temperature, isn't tested here. Each reactant and product is at its lowest found, in a cell of its own with the whole layer.", "the_layer_alone_in_rev-vdW-DF2": {"copies_by_their_bonds": {"I to 3 Mo": 3, "I to 2 Mo": 3, "I to 5 Mo": 1}}, "search": "The learned potential PET-MAD began 18 scans and 40 guesses with the bonds half made, tried tops in 64 further arrangements of the spectators, and refined the lowest. DFT tried 3 of its lowest paths, and a lower one may exist. Moves between sites, of the spectators too, are taken to be faster than the step.", "known_errors": ["Against 15 barriers of small molecules on Ru, Rh, Ir and NiAl, derived from measurements (three are those of functionals that match molecular beams, one of them RPBE), the mean absolute error was 0.41 eV (46% of the mean size) in rev-vdW-DF2, 0.50 (55%) in r²SCAN+rVV10, 0.35 (39%) in optB88-vdW and 0.16 (18%) in RPBE. On average rev-vdW-DF2 put the 7 from the gas 0.56 eV (77%) too low, the 5 splittings on the surface 0.29 eV (31%) too low and the 3 recombinations 0.28 eV (22%) too high. In rev-vdW-DF2, 29 differences between them of over 0.2 eV (0.87 on average) were 58% off, and 86% had the right sign. So rev-vdW-DF2 missed our pass mark (0.2 eV and 25%, with differences under 50% off and 85% right in sign). RPBE met it. Trends between faces are barely tested. No measured case had a halogen, a precursor or a large ligand, or was on Mo or a silicide.", "That check is of clean faces. Among spectators only two values were checked, water's binding among O on Ru and CO's barrier to burning among O on Rh (with 0.44 of a layer, against the measured 0.5), and the mean absolute error was 0.18 eV (20% of the mean size) in rev-vdW-DF2, 0.33 (37%) in r²SCAN+rVV10, 0.18 (21%) in optB88-vdW and 0.27 (30%) in RPBE. These are too few for a pass.", "A lower arrangement may exist. A fragment that is no step's reactant has seldom had such a start.", "Of 161 random states and tops on covered faces, a search twice as long from another seed found one lower by over 0.1 eV for 29 (18%), by 1.12 eV at most, and only a higher one for 25. It found one for 1 of the 2 that had none.", "In 14 random cases with no spin in the narrower cells, VASP's r²SCAN+rVV10 gave the saddles' heights over their two ends within 0.008 eV of this program's on average (1.0% of their mean size), and 0.04 eV at worst."], "outcome": "The top is a saddle that was converged on DFT's forces, with a negative curvature along its mode. DFT relaxations from its two sides gave the structures before and after it. Those could stop at 0.05 eV/Å, so either may be a shelf and no true minimum.", "top_above_the_reactants_eV": {"covered": {"rev-vdW-DF2": 1.06, "r²SCAN+rVV10": 1.09, "optB88-vdW": 1.17, "RPBE": 1.27, "range": "0.21 eV, 18% of their mean size (0.11 eV without RPBE)"}, "clean": {"rev-vdW-DF2": 0.67, "r²SCAN+rVV10": 0.69, "optB88-vdW": 0.75, "RPBE": 0.83}}, "top_above_the_free_molecule_eV": {"covered": {"rev-vdW-DF2": 0.36, "r²SCAN+rVV10": 0.23, "optB88-vdW": 0.4, "RPBE": 1.27, "range": "1.04 eV, 184% of their mean size (0.17 eV without RPBE)", "signs": "agree"}, "clean": {"rev-vdW-DF2": -0.37, "r²SCAN+rVV10": -0.5, "optB88-vdW": -0.3, "RPBE": 0.38}}, "top_above_the_products_eV": {"covered": {"rev-vdW-DF2": 1.07, "r²SCAN+rVV10": 1.2, "optB88-vdW": 1.08, "RPBE": 0.98, "range": "0.22 eV, 20% of their mean size (0.13 eV without RPBE)"}, "clean": {"rev-vdW-DF2": 1.27, "r²SCAN+rVV10": 1.43, "optB88-vdW": 1.32, "RPBE": 1.37}}, "reaction_energy_eV": {"covered": {"rev-vdW-DF2": -0.01, "r²SCAN+rVV10": -0.11, "optB88-vdW": 0.09, "RPBE": 0.29, "range": "0.40 eV, 320% of their mean size (0.20 eV without RPBE)", "signs": "differ"}, "clean": {"rev-vdW-DF2": -0.6, "r²SCAN+rVV10": -0.74, "optB88-vdW": -0.57, "RPBE": -0.54}}, "rise_of_the_top_from_the_clean_face_eV": {"rev-vdW-DF2": 0.73, "r²SCAN+rVV10": 0.74, "optB88-vdW": 0.7, "RPBE": 0.89, "range": "0.19 eV, 25% of their mean size (0.04 eV without RPBE)", "signs": "agree"}, "rates": {"about": "By transition-state theory, at kT/h over the highest in free energy of the top and the two sides, with no tunnelling, diffusion or count of equivalent paths. Where two fragments meet, a constant is per site, and is to be multiplied by both coverages. The adsorbate's atoms vibrate harmonically on a rigid slab, with imaginary modes and those under 50 cm⁻¹ raised to that, which understates the entropy of what is loosely bound. They leave out the layer's own vibrations and the entropy of its arrangements.", "°C": [200, 300, 400], "forward": {"rev-vdW-DF2_zero_point_change_to_the_top_eV": -0.17, "rev-vdW-DF2_prefactor_over_the_top_at_300_°C_per_s": "1.2e+12", "log10_rate_constant_per_s": {"rev-vdW-DF2": [2.6, 4.2, 5.4], "r²SCAN+rVV10": [2.2, 4.0, 5.2], "optB88-vdW": [1.4, 3.3, 4.6], "RPBE": [0.3, 2.4, 3.9], "range": [2.3, 1.8, 1.5], "range_without_RPBE": [1.2, 0.9, 0.8]}}, "backward": {"rev-vdW-DF2_zero_point_change_to_the_top_eV": -0.04, "rev-vdW-DF2_prefactor_over_the_top_at_300_°C_per_s": "1.2e+13", "log10_rate_constant_per_s": {"rev-vdW-DF2": [2.1, 4.1, 5.5], "r²SCAN+rVV10": [0.7, 2.9, 4.4], "optB88-vdW": [2.0, 3.9, 5.3], "RPBE": [3.0, 4.8, 6.1], "range": [2.3, 1.9, 1.7], "range_without_RPBE": [1.4, 1.2, 1.1]}}, "from_the_gas": {"about": "Of an ideal gas that is trapped at every collision, and then either leaves or takes this step, on 15 sites a nm². It assumes a free way to where the path begins, which may be a ready hole in the layer, so the real chance may be orders of magnitude lower.", "collisions_per_site_and_s_at_10_Pa": [14000.0, 13000.0, 12000.0], "log10_chance_per_collision_if_the_way_in_is_free": {"rev-vdW-DF2": [-7.1, -6.5, -6.1], "r²SCAN+rVV10": [-5.7, -5.4, -5.1], "optB88-vdW": [-7.5, -6.8, -6.3], "RPBE": [-16.8, -14.5, -12.9], "range": [11.1, 9.1, 7.8], "range_without_RPBE": [1.8, 1.4, 1.2]}}}, "in_rev-vdW-DF2": {"apart": {"CH3OH*": "O to 1 Mo", "CH2OH*": "C to 2 Mo; O to 1 Mo", "H*": "H to 2 Mo"}, "along_the_path": {"before": {"eV_against_the_top_on_the_structures_mesh": -1.07, "parting_C1–H4_Å": 1.09, "bonded": "O to 1 Mo"}, "top": {"eV_against_the_top_on_the_structures_mesh": 0.0, "parting_C1–H4_Å": 1.56, "bonded": "C to 1 Mo; H to 2 Mo; O to 1 Mo"}, "after": {"eV_against_the_top_on_the_structures_mesh": -0.59, "parting_C1–H4_Å": 2.75, "bonded": "C to 2 Mo; H to 3 Mo; O to 1 Mo"}}, "at_the_top": {"bonds_to_the_slab_Å": {"C1–Mo(s)": [2.27], "H4–Mo(s)": [1.8, 2.03], "O5–Mo(s)": [2.29]}, "own_bonds_Å": {"C1–H2": 1.09, "C1–H3": 1.1, "C1–O5": 1.43, "O5–H6": 0.99}, "bader_charge_e": -0.31, "bader_charges_e": {"C1": 0.25, "H2": 0.07, "H3": 0.05, "H4": -0.16, "O5": -1.07, "H6": 0.56}, "work_function_eV": {"the_layer_alone": 4.52, "with_it": 4.45}, "wavenumbers_cm-1": "634i 117 159 181 263 293 492 636 799 956 1081 1150 1285 1404 1628 2975 3074 3292", "to_the_nearest_spectators_Å": ["H6–I(l) 2.68", "H2–I(l) 2.91", "H3–I(l) 3.04"], "structure_Å": "C1 0.00 0.00 2.26; H2 0.75 -0.62 2.77; H3 -1.02 -0.17 2.63; H4 -0.33 -0.74 0.93; O5 0.37 1.38 2.33; H6 -0.44 1.93 2.48; Mo(s) 0.45 0.68 0.15; Mo(s) -0.46 -1.64 -0.89; I(l) -2.87 3.05 2.41; I(l) 3.04 -2.38 2.39; I(l) -3.46 -1.37 1.26"}}, "run_times": ["a search for a fragment's layers with the learned potential PET-MAD (78 atoms): 1,413 s on 16 vCPUs (AMD EPYC).", "anneals by molecular dynamics, and relaxations with a learned potential, and not DFT (73 atoms): 92 s on one shared H100.", "relaxations with a learned potential, and not DFT (73 atoms): 1 s on one shared H100.", "rev-vdW-DF2 relaxation of a slab in our DFT code, 5 runs (73 atoms): 122 to 233 s each on 16 vCPUs (AMD EPYC, Intel Xeon).", "rev-vdW-DF2 single point on a slab in our DFT code, with a search for lower electronic states, 3 runs (73 to 79 atoms): 36 to 488 s each on 16 vCPUs (AMD EPYC, Intel Xeon).", "a search for a fragment's poses with the learned potential PET-MAD (72 atoms): 202 s on 16 vCPUs (Intel Xeon).", "a search for a step's saddles with the learned potential PET-MAD, 2 runs (72 to 79 atoms): 658 to 1,293 s each on 16 vCPUs (AMD EPYC, Intel Xeon).", "a search for a fragment's poses among spectators with the learned potential PET-MAD (79 atoms): 276 s on 16 vCPUs (Intel Xeon).", "rev-vdW-DF2 search for a saddle and its ends in our DFT code, with the learned potential PET-MAD choosing the steps (79 atoms): 1,351 s on 16 vCPUs (AMD EPYC).", "r²SCAN+rVV10 single point on a slab in our DFT code, with a search for lower electronic states, 2 runs (73 to 79 atoms): 181 to 234 s each on 16 vCPUs (AMD EPYC).", "optB88-vdW single point on a slab in our DFT code, with a search for lower electronic states, 2 runs (73 to 79 atoms): 87 to 162 s each on 16 vCPUs (AMD EPYC, Intel Xeon).", "RPBE single point on a slab in our DFT code, with a search for lower electronic states, 2 runs (73 to 79 atoms): 60 to 65 s each on 16 vCPUs (AMD EPYC, Intel Xeon).", "rev-vdW-DF2 force constants of an adsorbate by finite differences in our DFT code (79 atoms): 555 s on 16 vCPUs (AMD EPYC)."]}